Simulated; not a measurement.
{"formula": "TaMo5", "space_group": "C2/m", "property": "plasma frequency and Fermi velocity", "method": {"name": "r²SCAN", "program": "The DFT code and BoltzTraP2 26.3.1", "known_error": "In our tests on 28 metals, its plasma frequencies missed the measured ones by 13% in the median and were mostly too high, most of all in the magnets Fe and FeSn, at 1.7 and 2.6 times the measured."}, "notes": ["BoltzTraP2 interpolated the bands from 4606 irreducible k-points. The sums over the Fermi surface are at 300 K, without spin–orbit coupling. The plasma frequency is Drude's, unscreened. All electrons are taken to have one mean free path λ, which isn't calculated. Correlations that make electrons heavier are left out."], "structure": {"cell": {"a": 10.034, "b": 3.172, "c": 6.347, "beta": 108.4}, "sites": [["Ta", "2a", 0, 0, 0], ["Mo", "2c", 0, 0, 0.5], ["Mo", "4i", 0.3309, 0, 0.6626], ["Mo", "4i", 0.3319, 0, 0.1691]], "relaxed_in": "r²SCAN", "starting_structure": "a calculated one from the Alexandria database"}, "values": {"plasma_frequency_eV": 7.12, "rms_fermi_velocity_1e5_m_per_s": 8.1, "resistivity_times_mean_free_path_1e-16_ohm_m2": 8.3, "lowest_plasma_frequency_eV": 6.92, "highest_plasma_frequency_eV": 7.28, "resistivity_times_mean_free_path_along_best_axis_1e-16_ohm_m2": 8.06, "resistivity_times_mean_free_path_along_worst_axis_1e-16_ohm_m2": 8.6}, "ground_state": {"method": "r²SCAN", "program": "dft", "energy_above_hull_meV_per_atom": 1, "magnetic_order": "none"}, "notes_on_the_results": {"notes": ["The plasma frequency is 7.28 eV along b, 7.17 at 5° from the normal to the ab plane and 6.92 at 5° from a, with a root mean square of 7.12.", "The resistivity times λ is 8.06 × 10⁻¹⁶ Ω m² along b, 8.27 at 21° from the normal to the bc plane and 8.60 at 21° from c, with a harmonic mean of 8.30."]}, "run_times": {"this_property": ["r²SCAN single point with band energies, 9 runs (6 atoms, 480 k-points): from 9 s (bands at 248 k-points) to 19 s (bands at 1,535 k-points) on 16 vCPUs (AMD EPYC), summing to 1.9 min.", "BoltzTraP2, band interpolation and Boltzmann transport, 3 runs (6 atoms, 8 bands): from 14 s (614 irreducible k-points) to 24 s (1,679 irreducible k-points) on 4 vCPUs (Intel Xeon), summing to 55 s.", "BoltzTraP2, band interpolation and Boltzmann transport (6 atoms, 8 bands, 4,606 irreducible k-points): 55 s on 32 vCPUs (AMD EPYC).", "Together these used 63 vCPU-minutes."]}}